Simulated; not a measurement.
{"formula": "Ca6AsP2I3", "space_group": "C2/m", "property": "spin–orbit splittings at the band edges", "method": {"name": "r²SCAN with spin–orbit coupling", "program": "dft", "known_error": "In our tests on 11 semiconductors with no atom heavier than tellurium, r²SCAN's split-off energies were typically 5% under the measured ones (in Carrier and Wei, arXiv:cond-mat/0403409), while its gaps are usually too narrow, and its spin splittings have had only one test against measurement (Sakano et al., arXiv:1205.3005)."}, "notes": ["The bands, and so the gap, were made self-consistent with spin–orbit coupling, with no atom moved.", "The crystal has an inversion, which with time reversal keeps every level twofold, so no band's spins are split.", "Coordinates of k are in the reciprocal axes of the conventional cell.", "The remaining notes are on the crystal's structure and ground state.", "The gap in r²SCAN+rVV10 is typically 20 to 30% too narrow, by our tests."], "structure": {"cell": {"a": 7.461, "b": 12.923, "c": 7.781, "beta": 108.64}, "sites": [["Ca", "4i", 0.2743, 0, 0.8079], ["Ca", "8j", 0.2332, 0.1691, 0.1922], ["As", "2a", 0, 0, 0], ["P", "4g", 0, 0.3334, 0], ["I", "2d", 0, 0.5, 0.5], ["I", "4h", 0, 0.1664, 0.5]], "relaxed_in": "r²SCAN+rVV10", "starting_structure": "a calculated one from the Alexandria database"}, "values": {"r²SCAN_gap_without_the_coupling_eV": 1.89, "r²SCAN_gap_with_the_coupling_eV": 1.84, "valence_top_at": "Γ", "conduction_bottom_at": "zone-boundary point k = (0.5, 0.5, −0.5)", "valence_spin_splitting_meV": 0, "valence_spin_splitting_coefficient_α_eV_Å": 0, "conduction_spin_splitting_meV": 0, "conduction_spin_splitting_coefficient_α_eV_Å": 0}, "ground_state": {"method": "r²SCAN+rVV10", "program": "dft", "energy_above_hull_meV_per_atom": 0, "magnetic_order": "none"}, "notes_on_the_results": {"notes": ["Without the coupling, neither edge is a threefold level that lies clear of the other bands, so no split-off energy is given."]}, "run_times": {"this_property": ["r²SCAN single point, 2 runs (12 atoms): 7 s (3×3×3 k-mesh) and 31 s (5×5×5 k-mesh) on 4 vCPUs (Intel Xeon).", "r²SCAN single point with band energies, 2 runs (12 atoms, 3×3×3 k-mesh): 7 s (bands at 69 k-points) and 10 s (bands at 47 k-points) on 16 vCPUs.", "r²SCAN single point with band energies (12 atoms, 3×3×3 k-mesh, bands at 15 k-points): 14 s on 4 vCPUs (Intel Xeon).", "r²SCAN+SOC single point with band energies (12 atoms, 3×3×3 k-mesh, with a search for the band edges over many further k-points): 11 s on 16 vCPUs (Intel Xeon).", "Together these used 11 vCPU-minutes."]}}